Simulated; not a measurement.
{"formula": "Ni3Rh2Pt3", "space_group": "Immm", "property": "electric field gradients and quadrupole couplings", "method": {"name": "r²SCAN", "program": "our DFT code", "known_error": "These runs use our DFT code's usual PAW data, as the ground state did."}, "notes": ["The gradients are for atoms at rest. Vzz is the tensor's principal value of largest size. A coupling is the size of eQVzz/h, for the isotope's tabulated quadrupole moment Q (Stone, IAEA, INDC(NDS)-0833, 2021). A site's number counts its element's sites in the structure's order.", "Spin–orbit coupling is left out, which can move the gradients at and beside Pt. In our tests it moved some heavy elements' by next to nothing, and Bi's in Bi₂Se₃ by over half.", "The gradients are those of the magnetic state, whose order, uneven filling of the orbitals or slight distortion can give a site a gradient or an asymmetry that the structure's symmetry forbids. Where it makes a site's atoms differ, the largest is given. An NQR line leaves out the hyperfine field of that order, which would split it.", "The remaining notes are on the crystal's structure and ground state.", "The magnetic orders were compared without spin–orbit coupling, which is strong on Rh, and can change which is lowest.", "r²SCAN can give a metal moments that are too large, or that the real one lacks, and can choose the wrong order."], "caution": "Some of these results are doubtful; see the notes after them.", "values": {"sites": {"Ni1": {"Vzz_1e21_V_per_m2": 3.27, "asymmetry": 0.46, "isotope": "61Ni", "quadrupole_coupling_size_MHz": 12.8, "highest_NQR_line_MHz": 6.63}, "Ni2": {"Vzz_1e21_V_per_m2": -2.0, "asymmetry": 0.63, "isotope": "61Ni", "quadrupole_coupling_size_MHz": 7.85, "highest_NQR_line_MHz": 4.18}, "Rh": {"Vzz_1e21_V_per_m2": -1.56, "asymmetry": 0.81}, "Pt1": {"Vzz_1e21_V_per_m2": 5.82, "asymmetry": 0.35, "Vzz_axis": "along a"}, "Pt2": {"Vzz_1e21_V_per_m2": 4.28, "asymmetry": 0.94, "Vzz_axis": "along a"}}}, "structure": {"cell": {"a": 3.682, "b": 3.793, "c": 15.317}, "sites": [["Ni", "2a", 0, 0, 0], ["Ni", "4j", 0.5, 0, 0.3744], ["Rh", "4i", 0, 0, 0.2517], ["Pt", "2c", 0.5, 0.5, 0], ["Pt", "4j", 0.5, 0, 0.1234]], "relaxed_in": "r²SCAN", "starting_structure": "a calculated one from the Alexandria database"}, "ground_state": {"method": "r²SCAN", "program": "our DFT code", "energy_above_hull_meV_per_atom": 21, "magnetic_order": "ferromagnetic"}, "notes_on_the_results": {"notes": ["By Löwdin's projections in our DFT code, Pt1's d orbitals hold 9.02 electrons, and dxy + dx²−y² − (dxz + dyz)/2 − dz² is −0.12, with z along the axis of Vzz; Pt2's d orbitals hold 8.96 electrons, and dxy + dx²−y² − (dxz + dyz)/2 − dz² is −0.08, with z along the axis of Vzz. These counts move charge from anions to cations, so they compare only between sites with like neighbours, and to about 0.03 electron. A positive imbalance makes Vzz more positive, but uneven p orbitals, which aren't counted, often outweigh it.", "The gradient at Pt1 and Pt2 is what is left of large parts that cancel.", "The gradient at Ni1 and Ni2 is less sure than the known error says. In our repeats of gradients over 0.3 × 10²¹ V/m² that passed our other checks, our DFT code's and VASP's sizes differed by over a quarter at 17 of 48 sites of Ni, against 4% of the sites of most other elements.", "At Ni1, Ni2 and Rh, a coarser mesh of k-points may change the gradient by up to a quarter, or by 0.04 × 10²¹ V/m² where it is small.", "We haven't compared a gradient at Pt1 and Pt2 with measurement, so the known error doesn't cover it.", "Where the asymmetry is near 1, Vzz's sign and axis say little."]}, "run_times": {"this_property": ["Our DFT code, r²SCAN single point with electric field gradients (8 atoms, 3,888 k-points, spin-polarised): 2.9 min on 16 vCPUs (Intel Xeon).", "Our DFT code, r²SCAN single point with electric field gradients on a coarser k-mesh as a check (8 atoms, 1,728 k-points, spin-polarised): 83 s on 16 vCPUs (Intel Xeon).", "Our DFT code, r²SCAN single point (8 atoms, 784 k-points, spin-polarised): 49 s on 16 vCPUs (AMD EPYC).", "Together these used 81 vCPU-minutes."]}}